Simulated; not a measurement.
{"formula": "La6Ru2Ag", "space_group": "C2/m", "property": "electric field gradients and quadrupole couplings", "method": {"name": "r²SCAN", "program": "dft", "known_error": "In our tests on 74 crystals, 83 quadrupole couplings of various elements lay typically 10% from the measured ones, and within 25% four times in five, though small ones can be far off."}, "notes": ["The gradients are for atoms at rest. Vzz is the tensor's principal value of largest size. A coupling is the size of eQVzz/h, for the isotope's tabulated quadrupole moment Q (Stone, IAEA, INDC(NDS)-0833, 2021). A site's number counts its element's sites in the structure's order."], "caution": "Some of these results are doubtful; see the notes after them.", "values": {"sites": {"La1": {"Vzz_1e21_V_per_m2": 5.08, "asymmetry": 0.35, "Vzz_axis": "towards a neighbouring La", "isotope": "139La", "quadrupole_coupling_size_MHz": 25.3, "highest_NQR_line_MHz": 5.36}, "La2": {"Vzz_1e21_V_per_m2": -1.95, "asymmetry": 0.46, "Vzz_axis": "at 84° to its shortest bond (to Ru)", "isotope": "139La", "quadrupole_coupling_size_MHz": 9.73, "highest_NQR_line_MHz": 2.04}, "La3": {"Vzz_1e21_V_per_m2": 17.3, "asymmetry": 0.3, "Vzz_axis": "towards a neighbouring Ru", "isotope": "139La", "quadrupole_coupling_size_MHz": 86.0, "highest_NQR_line_MHz": 18.3}, "Ru": {"Vzz_1e21_V_per_m2": 21.6, "asymmetry": 0.04, "isotope": "101Ru", "quadrupole_coupling_size_MHz": 240, "highest_NQR_line_MHz": 71.9}, "Ag": {"Vzz_1e21_V_per_m2": 5.82, "asymmetry": 0.98}}}, "structure": {"cell": {"a": 10.349, "b": 5.486, "c": 9.046, "beta": 99.05}, "sites": [["La", "4i", 0.0449, 0, 0.3451], ["La", "4i", 0.2918, 0, 0.661], ["La", "4i", 0.3498, 0, 0.1201], ["Ru", "4i", 0.3857, 0, 0.3911], ["Ag", "2a", 0, 0, 0]], "relaxed_in": "r²SCAN", "starting_structure": "a calculated one from the Alexandria database"}, "ground_state": {"method": "r²SCAN", "program": "dft", "energy_above_hull_meV_per_atom": 13, "magnetic_order": "none"}, "notes_on_the_results": {"notes": ["At Ru and Ag, a coarser mesh of k-points may change the gradient by up to a quarter, or by 0.04 × 10²¹ V/m² where it is small.", "Where the asymmetry is near 1, Vzz's sign and axis say little."]}, "run_times": {"this_property": ["r²SCAN single point with electric field gradients, 2 runs (9 atoms): 22 s (720 k-points) and 44 s (1,600 k-points) on 16 vCPUs (AMD EPYC)."]}}